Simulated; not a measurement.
{"property": "capture of carriers at a defect's level", "host": "wurtzite AlN", "formula": "AlN", "space_group": "P6_3mc", "defect": "Be on a site of Al next to C on a site of N", "symbol": "Be_Al–C_N", "level": "(+1/0)", "method": "Every value is calculated by DFT, and not measured, in our plane-wave PAW DFT code. Each is under its method's name: the screened hybrid HSE06; DD-r²SCAN, which is r²SCAN with a share of 1/ε∞ = 0.236 of unscreened exact exchange; the middle-range hybrid HISS; or plain r²SCAN, whose gap is too narrow. The cell has 160 sites, on r²SCAN's lattice, with one mean-value k-point and smooth cutoffs centred on 480 eV (HSE06 and HISS) and 510 eV (DD-r²SCAN and r²SCAN). Each charge's start came from a search of many sites, shapes and spins in r²SCAN and HSE06, on an earlier build. HSE06 relaxed those starts. To find two states that a downhill path joins, one charge's structure is then given the other charge and relaxed. Each method relaxed both states at those spins, and followed each along the line through the minima, with closed shells kept unpolarised. Lower electronic states were searched for at both minima's structures, and not at the other points. The points take a looser SCF tolerance than the default, which moved a test's energy by under 0.2 meV. Where the carrier leaves its orbital on the defect, the difference of the two curves is extended as a straight line. Levels have Kumagai and Oba's correction (Phys. Rev. B 89, 195205), and count from that method's own band edges. The ions beyond the cell are added, as a second vibration that a point charge displaces, to the relaxation energies, Huang–Rhys factors, light, barriers and cross-sections. Cross-sections follow Alkauskas, Yan and Van de Walle (Phys. Rev. B 90, 075202), on each method's anharmonic curves. All take HSE06's electron–phonon coupling with the bands within 26 meV of the edge, uncorrected for the cell's charge, and a point charge's Sommerfeld factor at HSE06's harmonic mean mass. That analysis is by our own code. There is no spin–orbit coupling, dispersion term, vibrational entropy or narrowing of the gap by vibrations.", "lab_check": {"result": "This kind missed most of the marks that were set before it was compared with measurements. Only its levels passed. The figures are HSE06's, mostly for Si, Ge and GaN, and no gate oxide or silicon nitride was checked.", "levels": "Passed in HSE06 and DD-r²SCAN, and missed in the other two. 55 of 57 were found, and missed by 0.13 eV on average (10% of the gap), and by up to 0.67. DD-r²SCAN's missed by 0.13, HISS's by 0.18 and r²SCAN's by 0.28. Differences within a host missed by 0.14 eV, which is 90% of their mean size, though those over 0.2 eV had the right sign in 93% of pairs. The only three in oxides (Ga₂O₃ and ZnO) were all about 0.4 eV too shallow (34 to 71% of their depth). HSE06's gaps of GaN and AlN are 8% too narrow, and the other hybrids' 5 to 16% too wide. Oxides' gaps may be further off.", "relaxation_energies": "Missed. 20 were too large by 0.17 eV on average (53% of the measured mean), as an offset and not a factor, and the other hybrids' were larger still. In GaN about 0.07 eV of that comes from how the measured ones are defined. Changes within a host were good to 28%, and those over 0.1 eV had the right sign in 96% of pairs. Ten phonon energies were 37% too low, largely as they leave out the ions beyond the cell.", "light": "Missed. All 16 energies were too low, by 0.45 eV on average (17%; DD-r²SCAN's missed by 12% and HISS's by 11%) and by up to 1.3 in ZnO, though changes over 0.2 eV within a host all had the right sign. Ten widths in GaN were within 11% on average, but their order was unreliable.", "cross_sections": "Missed badly. 30 of 44 got a value. The 16 that release under three times their relaxation energy were off by a median factor of 10, and by up to 10⁵. The other 14 were off by a median factor of about 6,000, and by up to 10¹⁰ or more, nearly all too low, as were all 7 at attractive centres.", "barriers": "Missed. The cross-sections' own had a value for only 11, which missed by 0.02 eV on average, or as much as their size. Of the 16 classical barriers on the curves, 8 were under 0.1 eV, and the rest were 0.12 to 2.3 eV. So a high barrier or a small cross-section here doesn't show that the real capture is slow."}, "known_error": "A random sample, of 69 levels of 25 defects, was repeated in HSE06 in a cell about twice as large, at one k-point. In gaps over 2 eV the levels moved by 0.3% of the gap on average, the relaxation energies by 1.5% of their mean and the barriers by 5% of theirs. In narrower gaps those were 1.3%, 7% and 27%, the last mostly in a few cases. Cross-sections typically moved under twofold, but at worst by over 10⁵ (in Ge). By the later, fuller set of those repeats, about one in nine distances between the minima, and one in seven Huang–Rhys factors, moved by 10% or more. Searching 26 crossings in all coordinates changed their barriers by about 20% of their mean, and lowered 5 by over 0.1 eV. In a small cell, VASP's HSE06 repeated 172 sums of the two relaxation energies to 0.3% of their mean in the wider gaps, and to 0.5% in the narrower. In one more it ended in another electronic state, and was 55% higher. A barrier that rests on an extended curve is rough. Searching 61 defects again, with three times the random moves, found a lower state at 7 of their 183 stable charges (4%).", "definitions": "Q is the mass-weighted distance along the straight line from the higher charge's minimum (x = 0) to the lower's (x = 1). A charge's relaxation energy is its energy at the other's structure above its own minimum. Its phonon energy is from the cell's curvature along Q about that minimum, and its Huang–Rhys factor counts the phonons in its relaxation. A barrier on the curves is the least classical energy at which the two states meet, with the carrier at its band's edge. Tunnelling or a crossing off the line can make a real activation energy far lower, and a repulsive centre's field adds to it. Marcus's is (released − λ)²/4λ, for the mean relaxation energy λ, where the two are within twofold. A capture is inverted if it releases more than the final charge's relaxation energy. Light's energies are vertical ones, between the level and that band's edge. They're given where they lie in the gap and both charges keep the carrier on the defect, and don't show that it glows. A width is at half height, for a Gaussian. It takes one vibration along the line for all those in the cell, and so is narrower than they would give wherever soft and stiff ones both take part. A cross-section is for direct capture by many phonons alone, into one final structure, and is the coefficient over √(3kT/m), with the density-of-states mass. It leaves out capture through excited or hydrogen-like states, other vibrations, Auger capture and light, so a real one can be far larger. The carrier is taken to be in its band, though many oxides trap holes by themselves. A host's atom between the sites, with an empty site beside it, has sometimes just swung aside by about 1 Å, with its bonds whole. A small v is a vacancy.", "notes_with_values_in_HSE06_unless_they_name_another_method": ["Some of these results are doubtful; see the notes after them."], "band_gap_eV": {"HSE06": 5.59, "DD-r²SCAN": 6.65, "HISS": 6.62, "r²SCAN": 4.91}, "level_above_valence_band_eV": {"HSE06": 0.3, "DD-r²SCAN": 0.8, "HISS": 0.58, "r²SCAN": 0.0}, "distance_between_the_minima_u½Å": {"HSE06": 1.0, "DD-r²SCAN": 1.07, "HISS": 1.14, "r²SCAN": 0.82}, "longest_move_of_an_atom_Å": {"HSE06": 0.1, "DD-r²SCAN": 0.11, "HISS": 0.11, "r²SCAN": 0.08}, "part_of_each_relaxation_energy_from_ions_beyond_the_cell_eV": 0.2, "states": [{"charge": 1, "net_spin_μB": 1, "structure_in_HSE06": "One C lies 0.30 Å from a 4-fold site of N, with 3 Al at 1.97 to 2.05 Å. One Be lies 0.48 Å from a 4-fold site of Al, with 3 N at 1.71 Å. Those two atoms are 2.67 Å apart.", "relaxation_is_a_rough_one_from_an_extended_curve_in": "r²SCAN", "relaxation_energy_eV": {"HSE06": 0.55, "DD-r²SCAN": 0.64, "HISS": 0.71, "r²SCAN": 0.41}, "phonon_energy_meV": {"HSE06": 54, "DD-r²SCAN": 56, "HISS": 56, "r²SCAN": 53}, "Huang_Rhys_factor": {"HSE06": 8.2, "DD-r²SCAN": 9.6, "HISS": 11.0, "r²SCAN": 5.8}}, {"charge": 0, "net_spin_μB": 0, "structure_in_HSE06": "One C lies on a 4-fold site of N, with 3 Al at 1.94 Å. One Be lies 0.47 Å from a 4-fold site of Al, with 3 N at 1.71 to 1.72 Å. Those two atoms are 2.65 Å apart.", "relaxation_energy_eV": {"HSE06": 0.66, "DD-r²SCAN": 0.79, "HISS": 0.87, "r²SCAN": 0.54}, "phonon_energy_meV": {"HSE06": 64, "DD-r²SCAN": 67, "HISS": 69, "r²SCAN": 66}, "Huang_Rhys_factor": {"HSE06": 9.0, "DD-r²SCAN": 11.0, "HISS": 12.0, "r²SCAN": 6.9}}], "electron_capture": {"reaction": "Be_Al–C_N(+1) + e⁻ → Be_Al–C_N(0)", "centre": "attractive", "energy_released_eV": {"HSE06": 5.29, "DD-r²SCAN": 5.85, "HISS": 6.04, "r²SCAN": 4.91}, "barrier_on_the_curves_eV": {"HSE06": "over 2.5", "DD-r²SCAN": "over 2.5", "HISS": "over 2.5", "r²SCAN": "over 2.5"}, "Marcus's_barrier_eV": {"HSE06": "over 2.5", "DD-r²SCAN": "over 2.5", "HISS": "over 2.5", "r²SCAN": "over 2.5"}, "emitted_light_eV": {"HSE06": 4.63, "DD-r²SCAN": 5.06, "HISS": 5.16, "r²SCAN": 4.37}, "its_width_at_0_K_eV": {"HSE06": 0.55, "DD-r²SCAN": 0.6, "HISS": 0.62, "r²SCAN": 0.52}, "absorbed_light_that_frees_the_carrier_eV": {"DD-r²SCAN": 6.49}, "doubts_on_the_cross_section": "In HSE06 the capture releases over three times its relaxation energy, where one vibration gives far too little, and other routes usually take over. The coupling along the line is very weak, as it is where symmetry forbids it, so other vibrations, or a band just past the edge, may carry the capture. An attractive centre often captures much faster through its hydrogen-like states.", "direct_multiphonon_cross_section_at_300_K_cm²": {"HSE06": "under 1e-24", "DD-r²SCAN": "under 1e-24", "HISS": "under 1e-24", "r²SCAN": "under 1e-24"}, "in_HSE06": {"coupling_eV_per_u½Å": 0.0006, "coupling_taken_at": "Be_Al–C_N(0)", "Sommerfeld_factor_at_300_K": 11.0}}, "hole_capture": {"reaction": "Be_Al–C_N(0) + h⁺ → Be_Al–C_N(+1)", "centre": "neutral", "energy_released_eV": {"HSE06": 0.3, "DD-r²SCAN": 0.8, "HISS": 0.58, "r²SCAN": 0.0}, "barrier_rests_on_an_extended_curve_in": "DD-r²SCAN", "barrier_on_the_curves_eV": {"HSE06": 0.03, "DD-r²SCAN": 0.01, "HISS": 0.01}, "Marcus's_barrier_eV": {"HSE06": 0.04, "DD-r²SCAN": 0.0, "HISS": 0.01, "r²SCAN": 0.12}, "emitted_light_eV": {"DD-r²SCAN": 0.16}, "absorbed_light_that_frees_the_carrier_eV": {"HSE06": 0.97, "DD-r²SCAN": 1.59, "HISS": 1.45, "r²SCAN": 0.53}, "direct_multiphonon_cross_section_at_300_K_cm²": {"HSE06": 1.2e-17, "DD-r²SCAN": 2.8e-17, "HISS": 2.9e-17, "r²SCAN": 3.1e-19}, "its_range_among_the_hybrids_in_decades": 0.4, "in_HSE06": {"coupling_eV_per_u½Å": 0.003, "coupling_taken_at": "Be_Al–C_N(+1)", "Sommerfeld_factor_at_300_K": 1.0, "coefficient_at_300_K_cm³_per_s": 1.1e-10, "cross_section_cm²": {"150 K": 1.7e-17, "450 K": 9.4e-18}, "its_activation_energy_near_300_K_eV": -0.01}}, "agreement_between_methods": {"the_level_lies": {"in the gap's lower half": "HSE06, DD-r²SCAN and HISS", "outside the gap": "r²SCAN"}, "the_lower_barrier_on_the_curves_is": {"the hole's": "HSE06, DD-r²SCAN, HISS and r²SCAN"}, "the_electron's_capture_is": {"inverted": "HSE06, DD-r²SCAN, HISS and r²SCAN"}, "the_hole's_capture_is": {"not inverted": "HSE06, HISS and r²SCAN", "inverted": "DD-r²SCAN"}, "range_of_λ_among_the_hybrids_as_percent_of_its_mean": 26}, "atoms_in_HSE06": {"orbital_that_takes_the_carrier": "By Löwdin's projections at x = 0.5 and one k-point, which can make like atoms differ, it has 50% on C1 (mostly p), 6% on N6 (mostly p), 6% on N7 (mostly p), 6% on N5 (mostly p) and 5% on N4 (mostly p), and 6% on the half of the atoms that is furthest from the defect.", "bonds_and_near_distances_that_change_most_Å_from_+1_to_0": ["Al3–C1 2.052 → 1.937", "Al2–C1 2.041 → 1.937", "N8–Al2 1.829 → 1.869", "N9–Al3 1.829 → 1.869", "Al3–N5 1.877 → 1.912", "Al4–N7 1.908 → 1.873"], "columns": "atom | place at x = 0, in Å from the defect's middle | move to x = 1, in Å | moments at x = 0 and 1, in μB | Bader charges likewise", "nearest_atoms": ["C1 | 0.00 0.04 1.33 | 0.01 -0.07 -0.01 | 0.51 0.00 | -1.35 -1.81", "Be1 | 0.00 -0.04 -1.33 | 0.00 0.00 0.01 | 0.00 0.00 | 1.71 1.71", "N1 | 1.48 -0.89 -1.43 | 0.01 0.00 0.00 | 0.00 0.00 | -2.46 -2.47", "N2 | -1.48 -0.89 -1.43 | 0.00 0.00 0.00 | 0.00 0.00 | -2.46 -2.47", "N3 | 0.00 1.68 -1.43 | 0.00 0.00 0.00 | 0.01 0.00 | -2.46 -2.47", "Al1 | 0.01 1.97 1.67 | 0.00 -0.09 -0.03 | 0.02 0.00 | 2.46 2.46", "Al2 | -1.69 -1.06 1.66 | 0.04 0.07 -0.02 | 0.06 0.00 | 2.46 2.46", "Al3 | 1.70 -1.06 1.66 | -0.04 0.07 -0.02 | 0.07 0.00 | 2.45 2.46", "N4 | -1.55 -0.93 3.53 | -0.01 -0.01 0.02 | 0.07 0.00 | -2.40 -2.44", "N5 | 1.55 -0.93 3.52 | 0.01 -0.01 0.02 | 0.07 0.00 | -2.39 -2.44", "N6 | -3.10 -0.04 1.04 | -0.04 0.00 0.00 | 0.06 0.00 | -2.44 -2.49", "N7 | 3.11 -0.04 1.04 | 0.04 0.00 0.00 | 0.06 0.00 | -2.45 -2.49", "N8 | -1.56 -2.78 1.03 | -0.01 0.02 0.01 | 0.00 0.00 | -2.48 -2.49", "N9 | 1.57 -2.77 1.03 | 0.01 0.01 0.01 | 0.01 0.00 | -2.48 -2.49", "Al4 | 4.68 -0.94 1.63 | 0.00 0.00 0.00 | 0.01 0.00 | 2.48 2.48"]}, "curves_in_HSE06": {"columns": "x | Q in u½Å | the cell's energy in eV above its own minimum, of Be_Al–C_N(+1) | of Be_Al–C_N(0). Brackets mark a point that the curve leaves out, as one charge's electrons are changing their state there or before it, and a dash one that wasn't obtained.", "points": ["-2.79 | -2.79 | 2.587 | 5.828", "-2.02 | -2.02 | 1.390 | 3.853", "-1.31 | -1.31 | 0.594 | 2.329", "-0.63 | -0.63 | 0.139 | 1.195", "0.00 | 0.00 | 0.000 | 0.464", "0.25 | 0.25 | 0.022 | 0.264", "0.50 | 0.50 | 0.088 | 0.118", "0.75 | 0.75 | 0.198 | 0.030", "1.00 | 1.00 | 0.349 | 0.000", "1.54 | 1.54 | (0.712) | 0.145", "2.10 | 2.09 | – | 0.608", "2.66 | 2.65 | – | 1.406", "3.23 | 3.23 | – | 2.605"]}, "host_crystal": {"primitive_cell_Å": ["3.1071 0.0000 0.0000", "-1.5536 2.6908 0.0000", "0.0000 0.0000 4.9789"], "supercell_matrix": [[-4, 0, 0], [1, -2, 2], [2, 5, 0]], "nearest_image_Å": 12.4, "means_over_directions_in_r²SCAN": {"optical_permittivity": 4.24, "static_permittivity": 8.23, "mean_longitudinal_optical_phonon_meV": 113}, "masses_of_one_band_and_valley_in_HSE06": {"electron": {"density_of_states": 0.3, "harmonic_mean": 0.3}, "hole": {"density_of_states": 1.6, "harmonic_mean": 0.64}}}, "notes_on_the_results": {"notes_with_values_in_HSE06_unless_they_name_another_method": ["This Be_Al–C_N(+1) lies 0.52 eV above the lowest that was found at that charge, and so is metastable. The level between the two charges' lowest states is at 0.82 eV from the valence band's edge.", "Be_Al–C_N(+1) is never the lowest charge (a negative U), by at least 0.23 eV: +4 and 0 are equal at 1.06 eV from the valence band's edge.", "At its own structure Be_Al–C_N(0) has a lower electronic state than the one whose values are given: by 0.07 eV in DD-r²SCAN (net spin 0 μB), 0.02 eV in HISS (net spin 0 μB) and 0.04 eV in r²SCAN (net spin 0 μB).", "At the other charge's structure Be_Al–C_N(0) has a lower electronic state than the one whose values are given: by 0.06 eV in HSE06 (net spin 0 μB), 0.20 eV in DD-r²SCAN (net spin 0 μB), 0.12 eV in HISS (net spin 0 μB) and 0.14 eV in r²SCAN (net spin 0 μB).", "In r²SCAN the level lies outside the gap, so one of the two charges would give up its carrier to a band."]}, "run_times": ["HSE06 relaxation and search for lower electronic states in our DFT code, 4 runs (160 atoms): 17 to 42 s each on one H100.", "HSE06 in our DFT code: both charges' relaxations, the points of both curves, and the searches for lower electronic states (160 atoms): 217 s on one H100.", "HSE06 relaxation of the perfect supercell, and band edges in the primitive cell, in our DFT code (160 atoms): 16 s on one H200.", "HSE06 electron–phonon couplings with the band edges in our DFT code (160 atoms): 99 s on one H100.", "DD-r²SCAN in our DFT code: both charges' relaxations, the points of both curves, and the searches for lower electronic states (160 atoms): 555 s on one H100.", "DD-r²SCAN relaxation of the perfect supercell, and band edges in the primitive cell, in our DFT code (160 atoms): 17 s on one H200.", "HISS in our DFT code: both charges' relaxations, the points of both curves, and the searches for lower electronic states (160 atoms): 529 s on one H100.", "HISS relaxation of the perfect supercell, and band edges in the primitive cell, in our DFT code (160 atoms): 34 s on one H200.", "r²SCAN in our DFT code: both charges' relaxations, the points of both curves, and the searches for lower electronic states (160 atoms): 1,762 s on 32 vCPUs (Intel Xeon 6975P-C).", "r²SCAN relaxation of the perfect supercell, and band edges in the primitive cell, in our DFT code (160 atoms): 12 s on one H200."]}